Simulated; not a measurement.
{"formula": "Nb2Cr2C3", "space_group": "C2/m", "property": "Bader charges", "method": {"name": "r²SCAN, with Bader's analysis of the density", "program": "our DFT code", "known_error": "In our tests on over 100 crystals, our DFT code's and VASP's mean charges of an element differed by 0.01 e in the median, and by about 0.3 e at most, in perchlorates, where our DFT code's match a calculation with all the electrons."}, "notes": ["Sites are numbered by element in the order of the structure's list, and are given only where an element's atoms differ by 0.05 e or more.", "A Bader charge is not an oxidation state: in a salt it's usually smaller, and in an alloy it also counts how the atoms share the space.", "Our own script averages the atoms' charges, and gives any maximum of the density on a bond between two like atoms of a non-metal or metalloid to those atoms.", "Electrons between the atoms, as in an electride, count as an atom's unless the density has a maximum there.", "The remaining notes are on the crystal's structure and ground state.", "r²SCAN can give a metal moments that are too large, or that the real one lacks, and can choose the wrong order."], "values": {"mean_charges_e": {"Nb": 1.58, "Cr": 1.02, "C": -1.73}, "charges_of_unlike_sites_e": {"C1": -1.81, "C2": -1.69}, "mean_basin_volumes_Å3": {"Nb": 12.9, "Cr": 9.9, "C": 10.8}}, "structure": {"cell": {"a": 10.358, "b": 3.085, "c": 5.13, "beta": 108.28}, "sites": [["Nb", "4i", 0.387, 0, 0.1561], ["Cr", "4i", 0.1542, 0, 0.3408], ["C", "2a", 0, 0, 0], ["C", "4i", 0.2456, 0, 0.7432]], "relaxed_in": "r²SCAN", "starting_structure": "a calculated one from the Alexandria database"}, "ground_state": {"method": "r²SCAN", "program": "our DFT code", "energy_above_hull_meV_per_atom": 0, "magnetic_order": "antiferromagnetic"}, "run_times": {"this_property": ["Our DFT code, r²SCAN single point with Bader charges (14 atoms, 576 k-points, spin-polarised): 52 s on 16 vCPUs (AMD EPYC)."]}}